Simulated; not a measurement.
{"formula": "NaSrMg2F7", "space_group": "Imma", "property": "spin–orbit splittings at the band edges", "method": {"name": "r²SCAN with spin–orbit coupling", "program": "dft", "known_error": "In our tests on 11 semiconductors with no atom heavier than tellurium, r²SCAN's split-off energies were typically 5% under the measured ones (in Carrier and Wei, arXiv:cond-mat/0403409), while its gaps are usually too narrow, and its spin splittings have had only one test against measurement (Sakano et al., arXiv:1205.3005)."}, "notes": ["The bands, and so the gap, were made self-consistent with spin–orbit coupling, with no atom moved.", "The crystal has an inversion, which with time reversal keeps every level twofold, so no band's spins are split.", "Coordinates of k are in the reciprocal axes of the conventional cell.", "The remaining notes are on the crystal's structure and ground state.", "The gap of a halide in r²SCAN is typically 25 to 35% too narrow, by our tests."], "values": {"r²SCAN_gap_without_the_coupling_eV": 7.41, "r²SCAN_gap_with_the_coupling_eV": 7.41, "valence_top_at": "near k = (0.01, 0.21, 0.99)", "conduction_bottom_at": "Γ", "valence_spin_splitting_meV": 0, "valence_spin_splitting_coefficient_α_eV_Å": 0, "conduction_spin_splitting_meV": 0, "conduction_spin_splitting_coefficient_α_eV_Å": 0}, "structure": {"cell": {"a": 7.259, "b": 7.498, "c": 10.353}, "sites": [["Na", "4c", 0.25, 0.25, 0.25], ["Sr", "4a", 0, 0, 0], ["Mg", "4b", 0, 0, 0.5], ["Mg", "4d", 0.25, 0.25, 0.75], ["F", "4e", 0, 0.25, 0.135], ["F", "4e", 0, 0.25, 0.4316], ["F", "4e", 0, 0.25, 0.8286], ["F", "16j", 0.2021, 0.0556, 0.624]], "relaxed_in": "r²SCAN", "starting_structure": "a calculated one from the Materials Project"}, "ground_state": {"method": "r²SCAN", "program": "dft", "energy_above_hull_meV_per_atom": 17, "magnetic_order": "none"}, "notes_on_the_results": {"notes": ["Without the coupling, neither edge is a threefold level that lies clear of the other bands, so no split-off energy is given."]}, "run_times": {"this_property": ["r²SCAN+SOC single point with band energies (22 atoms, 45 k-points, with a search for the band edges over many further k-points): 44 s on 16 vCPUs (Intel Xeon)."]}}